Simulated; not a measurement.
{"formula": "HfFeSi", "space_group": "Pnma", "property": "pair of antisites", "of": {"defect": "Fe and Si on each other's sites", "charge": 0}, "method": {"name": "r²SCAN supercell, relaxed in a fixed cell", "program": "dft", "known_error": "It wasn't checked against measurement; in our tests larger cells changed it by up to 0.52 eV, and may change it by more where the two atoms aren't neighbours or leave their sites."}, "notes": ["Two nearby atoms of unlike elements, from among Fe, Hf and Si, were exchanged in a ferromagnetic supercell of 48 atoms that repeats every 9.7 Å, and all atoms were relaxed in the fixed cell.", "The values leave out spin–orbit coupling.", "The remaining notes are on the crystal's structure and ground state.", "r²SCAN can give a metal moments that are too large, or that the real one lacks, and can choose the wrong order."], "values": {"energy_to_exchange_two_nearby_atoms_eV": 2.83}, "structure": {"cell": {"a": 6.523, "b": 3.618, "c": 7.575}, "sites": [["Hf", "4c", -0.0339, 0.25, 0.1757], ["Fe", "4c", 0.3687, 0.25, 0.9398], ["Si", "4c", 0.236, 0.25, 0.6265]], "relaxed_in": "r²SCAN", "starting_structure": "a calculated one from the Materials Project"}, "ground_state": {"method": "r²SCAN", "program": "dft", "energy_above_hull_meV_per_atom": 0, "magnetic_order": "ferromagnetic"}, "notes_on_the_results": {"notes": ["The cheapest pair is Fe–Si (2.53 Å), whose exchange takes 2.83 eV.", "The mean distance to the atoms that were nearest to each site goes from 2.51 to 2.55 Å with Si on Fe's site (3 Fe and 3 Si, which end at 2.46 to 2.66 Å) and from 2.52 to 2.51 Å with Fe on Si's site (2 Hf, 1 Si and 3 Fe, which end at 2.38 to 2.70 Å).", "The exchanged atoms' moments: Fe +2.0 μB, against +2.2 on its own site. Each is counted in a sphere whose size follows the atom's shortest bond, so part of a change can come from that. It changes the crystal's net moment by −1.49 μB.", "A learned potential (PET-OMat) gave DFT its first guesses, and found no other low minimum by pushing the atoms around this pair, leaving aside any in which it goes back. Also relaxed: Fe–Si (2.45 Å), 0.10 eV higher; Fe–Si (2.40 Å), 0.17 eV higher; Fe–Hf (2.97 Å), 0.39 eV higher; Fe–Hf (2.90 Å), 0.44 eV higher; Fe–Hf (3.18 Å), 0.50 eV higher; Fe–Hf (2.98 Å), 0.59 eV higher. Part of that comparison is only on the relaxation's coarser k-points. Further pairs were relaxed only with that potential, which puts Hf–Si (2.74 Å), Hf–Si (2.68 Å) and Hf–Si (2.69 Å) higher, though it can misrank them."]}, "run_times": {"this_property": ["The learned potential PET-OMat, relaxations of a supercell with an antisite pair (48 atoms, 10 defect positions): 41 s on 16 vCPUs (AMD EPYC).", "r²SCAN relaxation in a fixed cell, 8 runs (48 atoms, 3×3×3 k-mesh, spin-polarised): from 87 s to 6.0 min (both of those: 5 steps) on 16 vCPUs, summing to 30 min.", "r²SCAN single point, 10 runs (spin-polarised): from 24 s (12 atoms, 864 k-points) to 10 min (48 atoms, 6×6×6 k-mesh) on 16 vCPUs, summing to 35 min.", "r²SCAN single point (12 atoms, 108 k-points, spin-polarised): 31 s on 4 vCPUs (Intel Xeon).", "Together these used 17 vCPU-hours.", "Its runs, timed or not, include those on the perfect crystal."]}}